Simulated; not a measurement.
{"formula": "MgTiO3", "space_group": "R-3", "property": "point defect", "of": {"defect": "interstitial O"}, "method": {"name": "r²SCAN supercell at one k-point, searched from several starting structures in PBEsol, relaxed in VASP, given its energies by single points in our DFT code, corrected for its size, and set against HSE06's band edges", "program": "VASP 6.6.1 for the supercells' structures, with our DFT code for their energies, our DFT code for the band edges and the permittivity, and pydefect 0.10.1 for the correction", "known_error": "This sort of defect wasn't checked systematically, but donors' levels deeper than 0.1 eV were 0.4 eV from measured ones on average, and anion vacancies' 0.6 eV; formation energies were 0.5 eV off for Schottky and Frenkel pairs, nearly all in halides, and a like calculation of neutral oxygen vacancies was 0.8 eV off. All those tests but the oxygen vacancies' had VASP's energies for the supercells, and not our DFT code's. The cells weren't relaxed again in our DFT code, which would usually change the energies only slightly. A capture's relaxation and emission peak are more sensitive to that."}, "notes": ["Charges from +4 to −2 were calculated, in a supercell of 80 atoms whose images lie 10.1 Å apart. There, at one mean-value k-point, away from Γ, VASP relaxed 25 defect structures with PBEsol, and then, with r²SCAN, the best at each charge that the defect held. A relaxation stops, often at its first step in the second functional, once it is predicted to gain under 4 meV more in the first or 8 meV in the second, and that gain is counted. One that runs out of steps may have up to 50 meV left. The size correction (after Kumagai and Oba) uses a static permittivity of 12 to 21 by axis.", "The remaining notes are on the crystal's structure and ground state.", "In a wide-gap oxide of Ti, V, Nb, Ta, Mo or W, the gap in r²SCAN is typically 0 to 15% below the measured edge of absorption, by our tests."], "caution": "Some of these results are doubtful; see the notes after them.", "values": {"host_band_gap_eV": 5.31, "stable_charges": [4, 3, 1, 0, -2], "further_charges_may_be_stable": true, "transition_levels": [{"charges": "+4/+3", "above_valence_band_eV": 0.17, "below_conduction_band_eV": 5.14}, {"charges": "+3/+1", "above_valence_band_eV": 0.89, "below_conduction_band_eV": 4.42}, {"charges": "+1/0", "above_valence_band_eV": 1.42, "below_conduction_band_eV": 3.89}, {"charges": "0/-2", "above_valence_band_eV": 3.52, "below_conduction_band_eV": 1.79}], "formation_energy_with_fermi_level_at_valence_band_top_eV": {"+4": -0.32, "+3": -0.15, "+2": 0.77, "+1": 1.63, "0": 3.04, "-1": 6.79, "-2": 10.08}, "formation_energy_with_fermi_level_in_mid_gap_eV": 3.04, "growth_for_these_energies": {"favours_the_defect": "most", "chemical_potentials_from_elements_at_0_K_eV": {"O": -1.1}, "in_equilibrium_with": ["O₂ gas at 1000 K and 1 bar"]}, "opposite_growth": {"chemical_potentials_from_elements_at_0_K_eV": {"O": -4.65}, "in_equilibrium_with": ["solid MgO from the Materials Project", "solid TiO from the Materials Project"], "adds_to_formation_energy_eV": 3.55}, "unpaired_electrons": {"+4": 0, "+3": 1, "+1": 1, "0": 0, "-2": 0}, "capture_of_a_carrier": {"charge_before": -2, "captures": "hole", "zero_phonon_line_eV": 3.28, "relaxation_energy_eV": 1.28, "mean_phonon_energy_meV": 58, "huang_rhys_factor": 22.3, "classical_barrier_to_nonradiative_capture_eV": 0.78, "emission_peak_if_radiative_eV": 2.0, "emission_width_at_300_K_eV": 0.71}}, "structure": {"cell": {"a": 5.054, "c": 13.879}, "sites": [["Mg", "6c", 0, 0, 0.1454], ["Ti", "6c", 0, 0, 0.356], ["O", "18f", 0.0177, 0.3717, 0.92]], "relaxed_in": "r²SCAN", "starting_structure": "a measured one from the Crystallography Open Database"}, "ground_state": {"method": "r²SCAN", "program": "our DFT code", "energy_above_hull_meV_per_atom": 0, "magnetic_order": "none"}, "notes_on_the_results": {"notes": ["Aligned by the mean electrostatic potential, HSE06's valence-band top lies 0.72 eV below r²SCAN's, and its conduction-band bottom 0.56 eV above r²SCAN's, whose gap is 4.03 eV with the supercell's settings. Unless it is said below, a deep level stays put while those edges move, so its depth changes by that edge's shift.", "The formation energies and levels are from single points in our DFT code with r²SCAN, at the same k-point, on the structures that VASP relaxed: the perfect cell's and the defect's at charges of +4, +3, +2, +1, 0, −1 and −2, and also as the trapped hole distorts it. The elements' energies are our DFT code's too, as the chemical potentials are. The structures, the spins, the orbitals that decide which states count and the relaxation that follows a capture are VASP's. So are r²SCAN's own gap and band edges above, and the energy by which the perfect crystal traps a carrier, which therefore compares only roughly with the energies here.", "The level (+3/+1) takes more than one electron at once, but there the charge +2 lies 0.04 eV higher, so near that a negative U isn't shown. The level (0/−2) takes more than one electron at once (negative U), and there the charge −1 lies 0.23 eV higher.", "At a charge of −2, it has 2 Ti at 1.99 to 2.02 Å, 2 Mg at 2.02 Å and 3 O at 2.16 to 2.29 Å, and one O atom has moved 0.7 Å away from it. At a charge of 0, it has 1 O at 1.50 Å, and one O atom has moved 0.7 Å away from it. At a charge of +1, with one unpaired electron and 82% of the atoms' spin on three O, it has 1 O at 1.39 Å. At a charge of +3, with one unpaired electron and 66% of the atoms' spin on two O, it has 2 O at 1.43 Å. At a charge of +4, it has 2 O at 1.40 Å.", "From its element at 0 K, whatever else that would form, it costs 1.10 eV less.", "At a charge of −2 the defect can capture a hole from the valence-band top, which frees 3.28 eV. The atoms then move, by 2.1 amu^½ Å in mass-weighted distance, and give 1.28 eV to phonons, so the emission peaks at 2.00 eV. Of that relaxation, 0.34 eV is the correction for the cell's size, mostly for the ions' polarisation beyond it. The motion and its forces are only those within the cell. By the forces that set off that motion, the phonons' mean energy is 58 meV, and so the Huang–Rhys factor is 22. That makes the band 0.64 eV wide at half its height in the cold, and 0.71 eV at 300 K. The two states' parabolas cross 0.78 eV up, which is the classical barrier to capture without light. Any error in HSE06's gap passes into these energies. This capture is at the level (−1/−2), 3.28 eV above the valence-band top and 2.02 eV below the conduction-band bottom. That isn't among the levels above, since the state at a charge of −1 misses being stable by 0.23 eV where it comes nearest. In that state, with one unpaired electron and 85% of the atoms' spin on two O, it has 2 O at 1.91 to 2.27 Å, 2 Ti at 1.99 to 2.10 Å and 2 Mg at 2.04 to 2.27 Å. Stiff modes rule the phonons' mean energy, so the Huang–Rhys factor is a lower bound. The hole is taken from its band's edge, though by this method it first traps itself in this crystal, by 0.70 eV, which would lower the zero-phonon line by as much. In our tests in GaN, this method's emission peaks were 0.15 to 0.9 eV too low.", "That near the valence-band top, and at so high a charge, (+4/+3) may not lie in the gap at all, given the error of the correction for the cell's size.", "O₂ is taken as no richer than at 1000 K and 1 bar, and all else is at 0 K. With the Fermi level less than 0.08 eV above the valence-band top, or less than 0.27 eV below the conduction-band bottom, its energy is below zero, so it would form until it had pushed the Fermi level back.", "The size correction reaches 1.7 eV, so the energy at a charge of +4 is less sure. The level (+4/+3) lies inside r²SCAN's own valence band, and would leave the gap if it moved with that edge to HSE06's. By this method, the last hole at a charge of +4 is bound hardly more deeply, if at all, than one that traps itself in the perfect crystal, which gains 0.70 eV with its self-interaction avoided. So it may belong or pass to the host, and that charge may not be stable. Each charge's spin was chosen in PBEsol, at a k-point that splits degenerate levels, so a higher one may be the true one. Only its likeliest places were calculated, so a lower one may have been missed. Only the nearest neighbours are listed, so longer bonds may be left out. In such a compound of Ti, HSE06's gap may be too wide as well as too narrow, and the levels' depths err with it. The edges' error also passes into the formation energies of charged states, and of those with a shallow or localised carrier."]}, "run_times": {"this_property": ["Our DFT code, r²SCAN single point, 10 runs: from 4 s (10 atoms, 98 k-points) to 93 s (81 atoms, 1 k-point, spin-polarised, charged cell) on 4 vCPUs, summing to 8.4 min.", "Our DFT code, HSE06 single point with band energies (10 atoms, 4×4×4 k-mesh, bands at 4 k-points): 26 s on 16 vCPUs (AMD EPYC).", "Our DFT code, r²SCAN single point with band energies, 2 runs (10 atoms, 6×6×6 k-mesh): 7 s (bands at 4 k-points) and 15 s (bands at 18 k-points) on 4 vCPUs.", "Our DFT code, r²SCAN DFPT Γ-point phonons, permittivity and Born charges with their ground state (10 atoms, 98 k-points, 98-point k-mesh for the density and further k-points of its own for the field's response): 7 s on 16 vCPUs (AMD EPYC).", "pydefect, finite-size charge corrections, 35 runs: 2 to 4 s each on 4 vCPUs, summing to 89 s.", "Its runs, timed or not, include those on the perfect crystal, and any on an element, but not those behind its hull of competing phases."]}}